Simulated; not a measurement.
{"formula": "YbPt3Ga2", "space_group": "P6/mmm", "property": "electric field gradients and quadrupole couplings", "method": {"name": "r²SCAN", "program": "dft", "known_error": "These runs use's own PAW data, which differ from the ground state's."}, "notes": ["The gradients are for atoms at rest. Vzz is the tensor's principal value of largest size. A coupling is the size of eQVzz/h, for the isotope's tabulated quadrupole moment Q (Stone, IAEA, INDC(NDS)-0833, 2021).", "Spin–orbit coupling is left out, which can move the gradients at and beside Yb and Pt. In our tests it moved some heavy elements' by next to nothing, and Bi's in Bi₂Se₃ by over half.", "We haven't compared a gradient at Pt with measurement, so the known error doesn't cover it.", "The remaining notes are on the crystal's structure and ground state.", "r²SCAN binds trivalent Yb too weakly, by about 0.6 eV for each Yb atom beyond its usual error, and divalent YbCl₂ by 0.4, in our tests against measurement. It also puts Yb's filled 4f levels too high, which narrows the gap of a compound of divalent Yb or closes it."], "caution": "Some of these results are doubtful; see the notes after them.", "values": {"sites": {"Yb": {"Vzz_1e21_V_per_m2": null}, "Pt": {"Vzz_1e21_V_per_m2": -10.1, "asymmetry": 0.71, "Vzz_axis": "at right angles to c"}, "Ga": {"Vzz_1e21_V_per_m2": -7.81, "asymmetry": 0.0, "isotope": "69Ga", "quadrupole_coupling_size_MHz": 32.3, "highest_NQR_line_MHz": 16.2}}}, "structure": {"cell": {"a": 5.553, "c": 3.966}, "sites": [["Yb", "1a", 0, 0, 0], ["Pt", "3g", 0.5, 0, 0.5], ["Ga", "2c", "1/3", "2/3", 0]], "relaxed_in": "r²SCAN", "starting_structure": "a calculated one from the Open Quantum Materials Database"}, "ground_state": {"method": "r²SCAN", "program": "dft", "energy_above_hull_meV_per_atom": 3, "magnetic_order": "none"}, "notes_on_the_results": {"notes": ["In 10²¹ V/m², Vzz comes out as +0.77 (asymmetry 0.00) at Yb. That isn't given as a value, since the f shell may be partly filled, and this calculation can't be relied on for which of its orbitals are filled.", "By Löwdin's projections in the DFT code, Pt's d orbitals hold 9.00 electrons, and dxy + dx²−y² − (dxz + dyz)/2 − dz² is +0.14, with z along the axis of Vzz. These counts move charge from anions to cations, so they compare only between sites with like neighbours, and to about 0.03 electron. A positive imbalance makes Vzz more positive, but uneven p orbitals, which aren't counted, often outweigh it.", "The gradient at Pt is what is left of large parts that cancel.", "At Ga, a coarser mesh of k-points may change the gradient by up to a quarter, or by 0.04 × 10²¹ V/m² where it is small."]}, "run_times": {"this_property": ["r²SCAN single point with electric field gradients (6 atoms, 4,725 k-points): 80 s on 4 vCPUs (Intel Xeon).", "r²SCAN single point with electric field gradients on a coarser k-mesh as a check (6 atoms, 2,304 k-points): 27 s on 4 vCPUs (Intel Xeon).", "r²SCAN single point (6 atoms, 1,053 k-points): 32 s on 4 vCPUs (Intel Xeon).", "Together these used 9.3 vCPU-minutes."]}}